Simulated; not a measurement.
{"formula": "SrPd2SnBi", "space_group": "P4/nmm", "property": "relaxed structure and formation energy", "method": {"name": "r²SCAN", "program": "dft", "known_error": "On compounds other than oxides and halides in our tests, it missed measured formation enthalpies by 0.06 eV per atom and volumes by 1.6% on average. Its competing phases and elements may have used any of our builds. Put on one zero, their energies agreed within 0.13 meV per atom in nine of ten, but about one magnetic run in fifty ended in another state."}, "notes": ["A learned potential took the relaxation's first steps, and DFT finished it. No distortion of lower symmetry was looked for, except any that an order of spins or orbitals brings, so the crystal may be unstable against one.", "The values with spin–orbit coupling rest on a further run, with no atom moved. All the others leave it out. In our tests on four compounds of Pb, formation energies lay 0.12 eV per atom below measured enthalpies on average without the coupling, and 0.03 below with it.", "The hull is built from a list of measured and predicted phases of these elements, in the same method. Most of those were relaxed by a learned potential and then loosely by DFT, which in a few left the potential's cell as it was.", "In our tests the cohesive energies of 22 transition metals missed by 0.4 eV per atom on average, and a compound carries its elements' errors in proportion.", "Without spin–orbit coupling, which lowers free atoms of Tl, Pb, Bi and Po, the cohesive energy is too high.", "The states at the Fermi level are averaged over about 0.1 eV.", "A label such as Pd1 counts that element's sites, in the structure's order.", "Our list of phases has no other structure of this formula, so none was compared.", "r²SCAN puts grey tin, the reference for Sn, about 0.1 eV per atom too far below white tin, the metal (against the real difference in Mehl et al., arXiv:2010.07168). So a metal's formation energy can be about 0.1 eV too high for each Sn atom, as our fit to measured intermetallics also finds, with a wide scatter. That changes its energy above the hull only where elemental Sn is a competing phase."], "values": {"formation_energy_eV_per_atom": -0.686, "energy_above_hull_meV_per_atom": 38, "cohesive_energy_eV_per_atom": 3.79, "band_gap_eV": 0.0, "states_at_fermi_level_per_eV_per_atom": 0.51, "unenhanced_sommerfeld_coefficient_mJ_per_K2_per_mol_of_atoms": 1.2, "density_g_per_cm3": 8.61, "volume_Å3_per_atom": 24.24, "magnetic_order": "none", "formation_energy_with_spin_orbit_eV_per_atom": -0.66, "band_gap_with_spin_orbit_eV": 0.0, "states_at_fermi_level_with_spin_orbit_per_eV_per_atom": 0.52, "dimensions_of_bonding": 3, "is_polar": false, "nearest_neighbours_Å": {"Pd–Sn": 2.69, "Pd–Bi": 2.74, "Sr–Bi": 3.55}, "neighbours": {"Sr": "4 Bi at 3.55 Å, 8 Pd (4 at 3.57 and 4 at 3.64 Å) and 4 Sn at 3.66 Å [1 more Bi at 4.12 Å]", "Pd1": "4 Bi at 2.76 Å, 4 Pd at 3.32 Å and 4 Sr at 3.57 Å", "Pd2": "4 Sn at 2.69 Å, 1 Bi at 2.74 Å and 4 Sr at 3.64 Å", "Sn": "4 Pd at 2.69 Å, 4 Sn at 3.32 Å and 4 Sr at 3.66 Å", "Bi": "5 Pd (1 at 2.74 and 4 at 2.76 Å) and 4 Sr at 3.55 Å [1 more Sr at 4.12 Å]"}, "lowest_mixture_of_other_formulas": [{"formula": "Pd2Sn", "space_group": "Pnma", "share_of_atoms": 0.6, "formation_energy_eV_per_atom": -0.528, "structure_is_from": "the Materials Project"}, {"formula": "SrBi", "space_group": "P-62m", "share_of_atoms": 0.4, "formation_energy_eV_per_atom": -1.019, "structure_is_by_analogy": true}], "energy_above_that_mixture_meV_per_atom": 38}, "structure": {"origin_choice": 2, "cell": {"a": 4.701, "c": 10.969}, "sites": [["Sr", "2c", 0.25, 0.25, 0.2446], ["Pd", "2a", 0.75, 0.25, 0], ["Pd", "2c", 0.25, 0.25, 0.6193], ["Sn", "2b", 0.75, 0.25, 0.5], ["Bi", "2c", 0.25, 0.25, 0.8687]], "relaxed_in": "r²SCAN", "before_relaxation": {"source": "a calculated one from the Open Quantum Materials Database", "space_group": "P4/nmm", "origin_choice": 2, "cell": {"a": 4.699, "c": 11.04}, "sites": [["Sr", "2c", 0.25, 0.25, 0.2436], ["Pd", "2a", 0.75, 0.25, 0], ["Pd", "2c", 0.25, 0.25, 0.6217], ["Sn", "2b", 0.75, 0.25, 0.5], ["Bi", "2c", 0.25, 0.25, 0.8685]]}}, "notes_on_the_results": {"notes": ["The formation energy is relative to fcc Sr (ferromagnetic in r²SCAN, unlike the real metal; the moments lower that metal by about 8 meV per Sr atom), fcc Pd (ferromagnetic in r²SCAN, unlike the real metal; the moments lower that metal by about 10 meV per Pd atom), grey Sn and rhombohedral Bi.", "No lower state came from starting with parallel or opposed spins."]}, "run_times": {"relaxation_and_ground_state": ["The learned potential PET-MAD, first guess at the structure, which DFT may not use (10 atoms): 12 s on 4 vCPUs (AMD EPYC).", "r²SCAN single point, 8 runs: from 9 s (10 atoms, 128 k-points, light settings) to 31 s (20 atoms, 64 k-points, spin-polarised, light settings) on 4 vCPUs (AMD EPYC), summing to 2.3 min.", "r²SCAN single point, 2 runs (20 atoms, 64 k-points, spin-polarised, light settings): 16 to 25 s each on 16 vCPUs (AMD EPYC).", "r²SCAN relaxation (10 atoms, 192 k-points, 5 steps): 10 s on 16 vCPUs (AMD EPYC).", "r²SCAN single point with band energies (10 atoms, 196 k-points, bands at 93 k-points): 12 s on 16 vCPUs (Intel Xeon).", "r²SCAN single point with density of states (10 atoms, 72 k-points, 576-point k-mesh for the density of states): 19 s on 4 vCPUs (AMD EPYC).", "r²SCAN+SOC single point with density of states (10 atoms, 72 k-points, 576-point k-mesh for the density of states): 29 s on 16 vCPUs (AMD EPYC).", "Together these used 36 vCPU-minutes."]}}